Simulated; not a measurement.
{"formula": "Mg6AgSn", "space_group": "P4/mmm", "property": "optical response and colour of a metal", "method": {"name": "r²SCAN", "program": "dft", "known_error": "In our tests on 21 metals, its reflectance near 633 nm missed the measured one by 4 percentage points in the median, but by 19 to 28 in copper, TiN and AuAl₂, and in an earlier test by 38 in VN."}, "notes": ["The spectrum is that of independent particles, without local fields or spin–orbit coupling. The free electrons' damping isn't calculated, but taken as 0.1 eV. The transitions between bands are smeared by 0.1 eV, and their lifetimes, which would smooth peaks and dips, are left out.", "A reflectance is a flat surface's at normal incidence, and the colour is that of its mirror reflection in daylight. They and ε are means over polarisations. The film is free-standing and has that mean ε, and the sunlight is AM1.5G. The sphere is far smaller than the wavelength, and a value for a range is a mean over photon energy. The dip is the lowest clear local minimum from 390 to 750 nm, and its place is only rough.", "The lowest plasmon is taken as the first energy at which ε₁ rises through zero with an ε₂ under 2, or under 5 if that zero is sharp. The strongest peak of energy loss can lie far higher. Over 8 eV ε₁ often grazes zero, so the plasmon can be many eV wide, and another zero could have counted. Its energy hasn't been tested against measurement."], "values": {"unscreened_plasma_energy_of_free_electrons_eV": 6.64, "least_unscreened_plasma_energy_over_polarisations_eV": 6.5, "polarisation_of_plasmon_and_onset": "none, as they are those of the mean ε", "lowest_plasmon_eV": 11.38, "interband_onset_eV": null, "reflectance_percent": {"450 nm": 76, "550 nm": 76, "633 nm": 78, "650 nm": 79}, "permittivity_at_633_nm": {"ε1": -22, "ε2": 19}, "dip_in_reflectance": {"wavelength_nm": 430, "reflectance_percent": 74}, "interband_ε2": {"0.5 eV": 114, "0.75 eV": 56, "1 eV": 44, "1.25 eV": 36, "1.5 eV": 31, "2 eV": 18, "3 eV": 8.9, "5 eV": 1.6}, "plasmonic_quality_−ε1/ε2_at_633_nm": 1.2, "colour_CIELAB": {"L*": 90, "a*": -1, "b*": 0, "C*": 1}, "sunlight_absorbed_by_an_opaque_piece_percent": 21, "daylight_through_a_10_nm_film_percent": 18, "width_of_hyperbolic_range_eV": 0.0, "absorption_of_a_small_sphere_in_water_um2_per_um3": {"400 to 700 nm": 10, "700 to 1350 nm": 2.5}, "mean_interband_ε2_from_800_to_2500_nm": 51}, "structure": {"cell": {"a": 4.366, "c": 8.833}, "sites": [["Mg", "1a", 0, 0, 0], ["Mg", "1b", 0, 0, 0.5], ["Mg", "4i", 0, 0.5, 0.2394], ["Ag", "1c", 0.5, 0.5, 0], ["Sn", "1d", 0.5, 0.5, 0.5]], "relaxed_in": "r²SCAN", "starting_structure": "a calculated one from the Alexandria database"}, "ground_state": {"method": "r²SCAN", "program": "dft", "energy_above_hull_meV_per_atom": 66, "magnetic_order": "none"}, "notes_on_the_results": {"notes": ["The free electrons' plasma energy is 6.64 eV (6.5 across c and 6.9 along c). With the transitions between bands, the lowest plasmon lies at 11.38 eV, where the mean ε₁ rises through zero and ε₂, with the free electrons' part, is 0.33.", "The mean ε₂ of the transitions between bands is already over 1 at 0.3 eV, the lowest energy that is looked at, so no onset is given. A clear window, in which it stays under 1 just above the plasmon, is looked for only where the plasmon lies under 5 eV.", "At 633 nm, depending on the polarisation, it reflects 76% across c and 81% along c, a contrast of 5 points.", "The absorption of a small sphere of it in water has no strong, clear peak between 0.5 and 5 eV, but rises to 220 μm² per μm³ by 5 eV. The sphere's plasmon needs ε₁ near −3.5 and a small ε₂."]}, "run_times": {"this_property": ["r²SCAN single point with independent-particle optics (8 atoms, 384 k-points, 192-point k-mesh for the optics, 99 bands, k·p interpolation between the k-points): 57 s on 4 vCPUs (AMD EPYC)."]}}